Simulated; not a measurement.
{"formula": "Ag2HgSnTe2S2", "space_group": "Fmm2", "property": "surface energy and work function", "of": {"face": "(1 1 1)", "terminations": ["half a plane of Te, with Hg at 0.67 Å beneath it as cut", "half a plane of Te, with Ag at 0.52 Å beneath it as cut"]}, "method": {"name": "r²SCAN+rVV10 on a slab", "program": "dft", "known_error": "In our r²SCAN tests, work functions were 0.2 eV too low on average and up to 0.7 (37 faces of 16 crystals), and five elements' mean surface energies within 21% of measurement; compounds' are untested."}, "notes": ["The surface stress is rough: in our test on one face of a metal, it went from 0.8 to 1.9 N/m with the mesh and the thickness.", "The cut leaves half of one plane on each side, and a face that ends in a whole plane can have very different values.", "The slab's two sides differ, so its energy and stress are their means, and any pair of numbers is in the order of the terminations.", "The slab is bare and stoichiometric. A learned potential (PET-OMat) chose its cut and starting positions, from which r²SCAN+rVV10 relaxed it, with its middle held. A reconstruction may have been missed, and no other thickness was tried.", "The values leave out spin–orbit coupling.", "The remaining notes are on the crystal's structure and ground state.", "r²SCAN+rVV10 puts Cu's and Ag's filled d levels too high, so such a compound's gap is typically 0.6 to 1.1 eV too narrow, and can close."], "caution": "Some of these results are doubtful; see the notes after them.", "structure": {"cell": {"a": 8.416, "b": 8.862, "c": 12.253}, "sites": [["Ag", "8b", 0.25, 0.25, 0], ["Hg", "4a", 0, 0, 0.2178], ["Sn", "4a", 0, 0, 0.7135], ["Te", "8c", 0, 0.2448, 0.8508], ["S", "8d", 0.2366, 0, 0.5963]], "relaxed_in": "r²SCAN+rVV10", "starting_structure": "a calculated one from the Open Quantum Materials Database", "slab": {"atoms": 48, "thickness_A": 16.4, "surface_cell": {"a": 6.11, "b": 13.69, "gamma": 88.7}}}, "values": {"mean_surface_energy_J_per_m2": 0.46, "work_function_eV": [5.24, 5.49], "mean_tensile_surface_stress_averaged_over_directions_N_per_m": 0.1, "outer_atoms_move_out_from_slab_middle_A": [{"Te": 0.13}, {"Te": -0.11}]}, "ground_state": {"method": "r²SCAN+rVV10", "program": "dft", "energy_above_hull_meV_per_atom": 80, "magnetic_order": "none"}, "notes_on_the_results": {"notes": ["Relaxing moves Ag atoms by up to 1.5 Å, so the values are of a face that has rearranged, and may no longer end as it was cut.", "The cut breaks 2.4 Ag–S (2.51 Å), 2.4 Ag–Te (2.79 Å), 2.4 Hg–S (2.67 Å), 1.2 Hg–Te (2.79 Å) and 1.2 Sn–Te (2.75 Å) bonds per nm², for the two new faces together.", "Another cut of this face gives 0.36 J/m², as the mean of its two sides."]}, "run_times": {"this_property": ["The learned potential PET-OMat, first guess at the structure, which DFT may not use (8 atoms): 12 s on 4 vCPUs (AMD EPYC).", "The learned potential PET-OMat, screening and relaxations of candidate slabs, 3 runs (at most 112 atoms): from 40 s (1 face) to 4.7 min (13 faces) on 16 vCPUs, summing to 6.3 min.", "r²SCAN+rVV10 relaxation in a fixed cell, 5 runs (cell with vacuum): from 54 s (24 atoms, 25 k-points, 9 steps) to 6.2 min (48 atoms, 18 k-points, 9 steps) on 16 vCPUs, summing to 13 min.", "r²SCAN+rVV10 single point, 9 runs: from 18 s (8 atoms, 891 k-points) to 4.8 min (48 atoms, 40 k-points, cell with vacuum) on 16 vCPUs, summing to 14 min.", "r²SCAN+rVV10 single point with band energies (48 atoms, 40 k-points, bands at 17 k-points, cell with vacuum): 5.5 min on 16 vCPUs (Intel Xeon).", "Together these used 10 vCPU-hours.", "These runs were for 5 cuts of its faces together."]}}